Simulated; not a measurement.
{"formula": "NaBe2InF8", "space_group": "C2/m", "property": "Bader charges", "method": {"name": "r²SCAN, with Bader's analysis of the density", "program": "our DFT code", "known_error": "In our tests on over 100 crystals, our DFT code's and VASP's mean charges of an element differed by 0.01 e in the median, and by about 0.3 e at most, in perchlorates, where our DFT code's match a calculation with all the electrons."}, "notes": ["Sites are numbered by element in the order of the structure's list, and are given only where an element's atoms differ by 0.05 e or more.", "A Bader charge is not an oxidation state: in a salt it's usually smaller, and in an alloy it also counts how the atoms share the space.", "Our own script averages the atoms' charges, and gives any maximum of the density on a bond between two like atoms of a non-metal or metalloid to those atoms.", "The remaining notes are on the crystal's structure and ground state.", "The gap of a halide in r²SCAN is typically 25 to 35% too narrow, by our tests."], "structure": {"cell": {"a": 8.006, "b": 5.399, "c": 7.144, "beta": 90.18}, "sites": [["Na", "2a", 0, 0, 0], ["Be", "4i", 0.3604, 0, 0.2667], ["In", "2c", 0, 0, 0.5], ["F", "4i", 0.2545, 0, 0.4533], ["F", "4i", 0.2622, 0, 0.0932], ["F", "8j", 0.0258, 0.2602, 0.715]], "relaxed_in": "r²SCAN", "starting_structure": "a calculated one from the Alexandria database"}, "values": {"mean_charges_e": {"Na": 0.92, "Be": 1.78, "In": 2.24, "F": -0.84}, "charges_of_unlike_sites_e": {"F1": -0.82, "F2": -0.89, "F3": -0.83}, "mean_basin_volumes_Å3": {"Na": 9.1, "Be": 1.3, "In": 11.0, "F": 16.0}}, "ground_state": {"method": "r²SCAN", "program": "our DFT code", "energy_above_hull_meV_per_atom": 36, "magnetic_order": "none"}, "notes_on_the_results": {"notes": ["The basins leave out 3% of the cell, where the density is under 0.001 electrons per bohr³."]}, "run_times": {"this_property": ["Our DFT code, r²SCAN single point with Bader charges (12 atoms, 240 k-points): 24 s on 4 vCPUs (Intel Xeon)."]}}